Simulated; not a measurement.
{"material": "amorphous SiO₂/largely crystalline HfO₂ with an oxide layer of 50% Ce and 50% Gd, at 10.9×10¹⁴ cations/cm²", "family": "thinner and thicker dipole layers between amorphous silica and largely crystalline hafnia", "design": {"dopant": "Ce", "codopant": "Gd", "share": 50, "cations": 12}, "added_cations_1e14_per_cm2": {"Ce": 5.44, "Gd": 5.44}, "method": "Learned potentials made this structure. NEP89 quenched the two films, and PET-MAD relaxed them, and then, with every mass set to 25 u, melted the middle of the stack at 5000 K, held it at 3200 K for 4.5 ps, cooled it to 1400 K in 9 ps and then to 100 K, and relaxed it. r²SCAN in VASP at 420 eV (PAW, Γ point, dipole correction) then relaxed it for up to 12 steps, towards 0.12 eV/Å. Atoms tagged 0 stayed where the potentials put them, and those tagged 2 moved as one body. A threshold shift is the vacuum step of a blank, which is the same stack with a layer of HfO₂, less this stack's. The learned potential is poor for open 4f shells, so it melted Y in place of Gd, and only the DFT relaxation tells the two apart. There Gd is trivalent, with its 4f electrons held in the core, so their levels are left out of the gap. Our DFT code has no PAW file of Eu, Gd or Yb with 4f in the core, so VASP calculated these cells. The undoped ones are our DFT code's. The blank's layer has as many cations as this one. What HSE06 adds to the blank is taken from a blank with eight. No cell was tested for whether bonds still join the silica to the hafnia.", "check_against_measurements": "At this dose the method failed its check. With La, Al and Y, mean shifts from the blank were 0.37 V off, where predicting no shift gives 0.29, though the three came out in the measured order. From the stack with no layer, which wasn't the check's zero, they were 0.20 V off. The measured values were interpolated or scaled from other doses, and the other elements and quantities are unchecked at this one. No measured shift was compared for Ce. Measured with Gd alone, in other stacks: about −0.35 V from a cap of unknown dose, though +0.11 V without the gate's silicon overlayer (Caraveo-Frescas et al., Applied Physics Letters, 2012).", "limits": "There is no silicon channel, gate metal or fixed charge, and the layer was put at the interface by hand. The potentials have no explicit long-range electrostatics. PET-MAD's energies favour large dipoles more than r²SCAN's do, so it probably exaggerates differences between layers. The slab's free faces can set its gap. The melt's height is fixed by an assumed volume for each oxide, which the added thickness mostly repeats.", "note": "This is one small glass. Its step scatters from glass to glass by 0.6 to 1.2 V, depending on the layer, so only the mean of many is a prediction. A state's shares are of its weight inside VASP's PAW spheres, and another division would give other shares.", "zero_of_the_shifts": "The blank only adds HfO₂ to HfO₂, which should shift nothing, yet its vacuum step lies 0.41 ± 0.05 V from that of the stack with no layer, for an unknown cause. So the zero of these shifts is unsure by about that much, and those from the blank were mostly more negative than the measured ones.", "threshold_shift_of_all_cells_V": {"mean": -0.702, "standard_error": 0.07, "cells": 125, "mean_from_the_stack_with_no_layer": -0.285}, "r2SCAN": {"vacuum_step_hafnia_less_silica_eV": -0.59, "slab_gap_eV": 1.55, "highest_filled_state_shares": {"O": 0.93, "Si": 0.0, "Hf": 0.04, "Ce": 0.01, "Gd": 0.02}, "lowest_empty_state_shares": {"O": 0.02, "Si": 0.0, "Hf": 0.0, "Ce": 0.98, "Gd": 0.0}, "threshold_shift_V": -0.478, "largest_force_left_eV_per_angstrom": 0.14, "dopants": {"Ce": {"effective_coordination_number": 4.8, "oxygen_bond_angstrom": 2.227, "share_of_its_oxygens_on_Si": 0.33, "share_of_its_oxygens_on_Hf": 0.19}, "Gd": {"effective_coordination_number": 5.45, "oxygen_bond_angstrom": 2.28, "share_of_its_oxygens_on_Si": 0.17, "share_of_its_oxygens_on_Hf": 0.54}}, "Si_O_Si_bridges": 43, "oxygens_on_one_Si": 10, "O_O_bonds": 0}, "structure_from_the_learned_potentials": {"cell_angstrom": [10.5, 10.5, 31.0], "elements": "O O Si O Si O Si O O O O Si O Si O O Si O O O O O O Si O O O O Si O O O Si Si Si O O Si O O Si O Si O O Si Si O O Si O Si Si O Si Si O O O O O O O O O O O Si O O Si Si Hf O O Hf O Hf Hf O O O O O O Hf O Hf O O O O O Hf Hf O Hf Hf O O Hf Hf O O Hf Hf Hf O O Hf O Hf O O O O O O Hf Hf O O O Hf O Hf O O O O O O O O O O O O Hf O O O Hf Hf Ce O O Gd O O Gd O O O O O O O Gd Gd O Ce O Ce O O Gd Ce O Ce Gd O O O Ce O O", "tags": "111000110001001010101111110011110111101001001100010100001011100110110101222222112212222211212222122111211211212111222212121211211121111121121121111111111111111111111111111111111", "positions_angstrom": [[7.246, 2.94, 10.576], [3.704, 5.749, 9.728], [0.498, 6.198, 10.952], [10.055, 2.446, 9.078], [4.059, 4.326, 6.128], [10.076, 6.903, 7.92], [3.151, 5.347, 12.544], [8.279, 1.414, 12.478], [9.13, 8.247, 6.042], [6.52, 6.773, 7.883], [8.006, 0.011, 5.974], [5.414, 0.302, 11.493], [5.602, 4.932, 6.062], [1.937, 6.441, 5.82], [1.17, 7.293, 9.906], [5.473, 0.71, 6.711], [5.002, 6.342, 10.512], [7.048, 4.171, 8.115], [7.253, 7.031, 12.461], [9.766, 10.467, 7.826], [9.155, 0.363, 10.264], [6.844, 10.114, 11.267], [3.225, 3.973, 11.665], [3.395, 0.62, 9.521], [4.825, 3.35, 9.463], [9.755, 6.808, 11.742], [3.003, 5.303, 5.282], [2.064, 6.485, 7.446], [8.359, 0.038, 11.613], [4.316, 6.434, 12.018], [2.006, 3.58, 9.312], [5.454, 7.796, 9.948], [3.913, 1.186, 6.555], [8.383, 7.708, 11.589], [6.368, 3.884, 9.592], [4.507, 9.85, 12.433], [1.692, 6.06, 12.107], [9.46, 9.825, 6.336], [6.231, 5.309, 10.386], [7.665, 1.368, 8.168], [1.809, 9.397, 6.078], [8.05, 7.835, 9.966], [6.841, 5.403, 7.06], [6.835, 9.361, 8.087], [8.911, 9.148, 12.216], [0.551, 3.354, 10.0], [6.793, 7.977, 8.942], [0.389, 10.054, 5.553], [3.007, 0.001, 5.845], [5.206, 0.576, 16.846], [3.948, 2.685, 5.836], [3.475, 4.238, 9.155], [1.074, 7.456, 8.281], [0.328, 6.162, 5.515], [9.141, 1.09, 8.842], [9.542, 6.713, 6.393], [2.808, 2.11, 13.395], [3.537, 4.511, 7.609], [2.796, 9.656, 9.792], [6.061, 9.699, 16.793], [10.493, 4.874, 10.191], [3.166, 1.264, 8.0], [1.465, 8.93, 7.641], [0.829, 2.824, 11.524], [4.972, 0.556, 9.942], [2.218, 7.992, 5.316], [0.277, 9.08, 15.633], [7.118, 2.545, 12.184], [8.254, 5.712, 6.28], [2.808, 1.493, 10.763], [6.946, 0.243, 7.217], [2.406, 2.534, 11.922], [9.824, 8.838, 25.28], [2.821, 2.341, 23.711], [8.07, 4.745, 25.707], [8.073, 0.931, 24.192], [9.819, 2.343, 23.709], [4.572, 0.931, 24.195], [4.553, 5.194, 20.244], [9.516, 3.843, 19.944], [2.821, 7.589, 23.695], [1.073, 9.983, 25.712], [3.258, 3.29, 16.321], [8.076, 9.987, 25.713], [9.823, 5.062, 23.892], [6.323, 8.84, 25.284], [6.321, 10.316, 23.903], [1.074, 6.177, 24.175], [7.985, 3.793, 21.89], [8.035, 1.22, 22.047], [4.569, 9.987, 25.718], [1.066, 8.97, 21.846], [9.828, 7.589, 23.692], [2.823, 3.594, 25.293], [6.322, 3.598, 25.288], [8.07, 2.301, 25.664], [2.856, 2.63, 21.651], [9.821, 3.596, 25.291], [9.824, 10.316, 23.896], [8.131, 8.969, 21.575], [4.563, 10.468, 20.259], [8.008, 5.24, 20.303], [4.574, 2.299, 25.668], [4.598, 3.762, 21.788], [6.329, 7.919, 21.556], [1.073, 0.93, 24.19], [9.711, 2.663, 21.681], [1.058, 6.436, 21.984], [1.072, 7.541, 25.651], [9.905, 7.784, 21.468], [1.073, 4.739, 25.708], [1.099, 5.055, 20.11], [1.125, 1.211, 22.098], [2.801, 9.272, 20.016], [6.323, 5.063, 23.887], [8.075, 7.547, 25.646], [6.318, 2.342, 23.708], [2.824, 5.06, 23.894], [2.81, 7.802, 21.525], [8.073, 6.18, 24.173], [6.237, 6.563, 20.09], [4.574, 4.744, 25.709], [8.119, 6.479, 21.963], [2.822, 8.838, 25.283], [1.038, 3.72, 21.63], [8.024, 0.03, 20.209], [1.068, 2.296, 25.665], [4.523, 6.461, 21.994], [4.297, 7.553, 16.734], [6.36, 3.94, 19.9], [6.324, 7.592, 23.694], [10.054, 9.19, 19.816], [2.946, 3.822, 19.902], [8.493, 0.458, 18.244], [9.922, 6.364, 19.921], [6.439, 7.458, 15.299], [4.576, 7.546, 25.646], [4.262, 0.435, 15.495], [6.316, 2.61, 21.595], [2.822, 10.314, 23.899], [2.752, 6.37, 20.024], [4.559, 1.197, 22.014], [4.573, 6.178, 24.174], [1.125, 10.475, 20.436], [3.4, 5.673, 16.417], [7.039, 3.744, 13.202], [9.334, 6.164, 14.992], [9.745, 2.367, 18.27], [4.61, 8.99, 21.725], [2.809, 1.275, 20.174], [9.706, 5.612, 17.094], [6.3, 9.208, 19.763], [4.694, 5.176, 18.161], [8.605, 7.894, 17.43], [3.063, 7.894, 14.107], [5.928, 1.993, 16.528], [8.695, 3.651, 16.917], [4.337, 0.716, 18.218], [6.513, 3.891, 17.471], [2.614, 2.325, 18.182], [3.324, 4.989, 14.076], [2.729, 8.658, 11.743], [5.642, 4.588, 15.538], [4.491, 2.791, 14.691], [0.915, 4.111, 18.244], [1.318, 6.359, 16.305], [7.316, 5.728, 14.198], [0.621, 7.55, 14.498], [1.073, 8.932, 12.628], [4.82, 8.736, 14.88], [10.001, 9.551, 17.604], [0.94, 0.85, 18.22], [9.823, 1.246, 20.294], [5.674, 1.713, 12.325], [6.601, 7.674, 17.716], [7.712, 5.65, 18.235], [6.336, 1.216, 20.127]]}, "structure_after_r2SCAN": {"cell_angstrom": [10.5, 10.5, 31.0], "elements": "O O Si O Si O Si O O O O Si O Si O O Si O O O O O O Si O O O O Si O O O Si Si Si O O Si O O Si O Si O O Si Si O O Si O Si Si O Si Si O O O O O O O O O O O Si O O Si Si Hf O O Hf O Hf Hf O O O O O O Hf O Hf O O O O O Hf Hf O Hf Hf O O Hf Hf O O Hf Hf Hf O O Hf O Hf O O O O O O Hf Hf O O O Hf O Hf O O O O O O O O O O O O Hf O O O Hf Hf Ce O O Gd O O Gd O O O O O O O Gd Gd O Ce O Ce O O Gd Ce O Ce Gd O O O Ce O O", "tags": "111000110001001010101111110011110111101001001100010100001011100110110101222222112212222211212222122111211211212111222212121211211121111121121121111111111111111111111111111111111", "positions_angstrom": [[7.219, 2.972, 10.586], [3.695, 5.792, 9.725], [0.4, 6.234, 10.919], [10.055, 2.446, 9.078], [4.059, 4.326, 6.128], [10.076, 6.903, 7.92], [3.047, 5.422, 12.498], [8.185, 1.444, 12.504], [9.13, 8.247, 6.042], [6.52, 6.773, 7.883], [8.006, 0.011, 5.974], [5.374, 0.305, 11.422], [5.602, 4.932, 6.062], [1.937, 6.441, 5.82], [1.122, 7.313, 9.898], [5.473, 0.71, 6.711], [4.993, 6.38, 10.523], [7.048, 4.171, 8.115], [7.106, 7.083, 12.363], [9.766, 10.467, 7.826], [9.153, 0.391, 10.287], [6.822, 10.161, 11.196], [3.21, 4.005, 11.697], [3.345, 0.657, 9.513], [4.802, 3.382, 9.481], [9.674, 6.84, 11.746], [3.003, 5.303, 5.282], [2.064, 6.485, 7.446], [8.321, 0.078, 11.619], [4.257, 6.47, 12.008], [1.97, 3.673, 9.322], [5.445, 7.822, 9.932], [3.913, 1.186, 6.555], [8.304, 7.742, 11.575], [6.35, 3.911, 9.589], [4.467, 9.842, 12.344], [1.599, 6.082, 12.04], [9.46, 9.825, 6.336], [6.212, 5.341, 10.372], [7.665, 1.368, 8.168], [1.809, 9.397, 6.078], [8.062, 7.864, 9.945], [6.841, 5.403, 7.06], [6.835, 9.361, 8.087], [8.801, 9.17, 12.258], [0.506, 3.408, 9.978], [6.793, 7.977, 8.942], [0.389, 10.054, 5.553], [3.007, 0.001, 5.845], [5.054, 0.809, 16.644], [3.948, 2.685, 5.836], [3.46, 4.278, 9.158], [1.074, 7.456, 8.281], [0.328, 6.162, 5.515], [9.141, 1.09, 8.842], [9.542, 6.713, 6.393], [2.671, 2.152, 13.396], [3.537, 4.511, 7.609], [2.719, 9.707, 9.758], [5.914, 9.936, 16.582], [10.395, 4.912, 10.156], [3.166, 1.264, 8.0], [1.465, 8.93, 7.641], [0.778, 2.89, 11.504], [4.925, 0.56, 9.886], [2.218, 7.992, 5.316], [-0.029, 9.456, 15.319], [7.012, 2.561, 12.179], [8.254, 5.712, 6.28], [2.777, 1.558, 10.74], [6.946, 0.243, 7.217], [2.341, 2.577, 11.911], [9.576, 9.223, 25.013], [2.573, 2.725, 23.444], [7.822, 5.129, 25.44], [7.825, 1.315, 23.925], [9.571, 2.728, 23.442], [4.324, 1.315, 23.928], [4.313, 5.549, 20.068], [9.191, 4.15, 19.67], [2.573, 7.973, 23.428], [0.824, 10.367, 25.445], [3.21, 3.583, 16.202], [7.828, 10.372, 25.446], [9.575, 5.446, 23.625], [6.075, 9.224, 25.017], [6.073, 10.7, 23.636], [0.826, 6.561, 23.908], [7.738, 4.157, 21.671], [7.781, 1.593, 21.786], [4.321, 10.371, 25.451], [0.812, 9.324, 21.583], [9.58, 7.974, 23.425], [2.575, 3.979, 25.026], [6.074, 3.982, 25.021], [7.822, 2.686, 25.397], [2.606, 2.977, 21.407], [9.573, 3.98, 25.024], [9.576, 10.7, 23.629], [7.896, 9.334, 21.324], [4.324, 10.813, 20.042], [7.757, 5.576, 20.114], [4.326, 2.684, 25.401], [4.337, 4.12, 21.58], [6.092, 8.292, 21.322], [0.824, 1.314, 23.924], [9.453, 3.013, 21.422], [0.82, 6.797, 21.718], [0.824, 7.925, 25.384], [9.657, 8.146, 21.214], [0.825, 5.123, 25.441], [0.898, 5.438, 19.898], [0.885, 1.574, 21.833], [2.564, 9.627, 19.789], [6.074, 5.447, 23.62], [7.827, 7.931, 25.379], [6.07, 2.726, 23.441], [2.576, 5.444, 23.627], [2.564, 8.18, 21.281], [7.825, 6.564, 23.906], [6.001, 6.912, 19.884], [4.326, 5.128, 25.442], [7.882, 6.858, 21.719], [2.574, 9.222, 25.016], [0.776, 4.061, 21.343], [7.764, 0.393, 19.986], [0.82, 2.68, 25.398], [4.273, 6.833, 21.747], [4.045, 7.907, 16.569], [6.084, 4.302, 19.729], [6.076, 7.977, 23.427], [9.806, 9.52, 19.571], [2.722, 4.182, 19.675], [8.2, 0.824, 18.022], [9.678, 6.676, 19.69], [6.216, 7.586, 15.205], [4.328, 7.93, 25.379], [4.109, 0.658, 15.297], [6.058, 2.968, 21.367], [2.574, 10.698, 23.632], [2.522, 6.728, 19.79], [4.317, 1.567, 21.764], [4.325, 6.563, 23.906], [0.869, 10.818, 20.182], [3.132, 5.958, 16.301], [6.808, 3.751, 13.202], [9.185, 6.466, 14.832], [9.486, 2.705, 18.001], [4.366, 9.35, 21.491], [2.577, 1.608, 19.944], [9.488, 5.992, 16.999], [6.052, 9.561, 19.551], [4.501, 5.576, 17.978], [8.359, 8.151, 17.264], [2.85, 8.052, 13.913], [5.816, 2.199, 16.292], [8.432, 4.037, 16.63], [4.155, 0.993, 17.99], [6.271, 4.13, 17.339], [2.368, 2.62, 17.962], [3.122, 5.143, 14.048], [2.647, 8.68, 11.651], [5.462, 4.837, 15.398], [4.41, 3.03, 14.535], [0.702, 4.486, 18.024], [1.128, 6.754, 16.156], [7.186, 5.824, 14.159], [0.377, 7.849, 14.291], [0.919, 9.054, 12.379], [4.633, 8.966, 14.737], [9.681, 9.877, 17.321], [0.687, 1.152, 18.007], [9.579, 1.572, 20.062], [5.579, 1.715, 12.255], [6.3, 7.886, 17.562], [7.442, 5.94, 18.064], [6.086, 1.586, 19.887]]}, "run_times": ["melt and quench of 2 cells with the learned potential PET-MAD, 64 runs (177 atoms): 2,506 to 5,642 s each on 4 vCPUs (AMD EPYC, Intel Xeon).", "r²SCAN relaxation in VASP, 128 runs (177 atoms): 2,319 to 20,330 s each on 16 vCPUs (AMD EPYC, Intel Xeon).", "HSE06 single point in VASP, 4 runs (177 atoms): 1,984 to 5,320 s each on 16 vCPUs (AMD EPYC)."]}